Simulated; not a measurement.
{"formula": "Li2MnUCl8", "space_group": "P2/m", "property": "effective masses", "method": {"name": "r²SCAN+U+rVV10 without spin–orbit coupling or phonons, as the bare bands' conductivity masses, averaged over each edge's carriers at 300 K", "program": "The DFT code and BoltzTraP2 26.3.1"}, "notes": ["A carrier's mass is the harmonic mean over directions.", "The distance to the next band is the least at one k-point, among the states within 0.1 eV of the edge.", "The moments are held in their order, which a real crystal may have lost at 300 K. Another order, even of nearly the same energy, can halve or double a heavy mass.", "Values are capped at 50 mₑ. A heavier mass is only rough, and the interpolation's noise can make it far too light.", "These masses can depend strongly on the U, and with the same U two codes differed by a quarter in one of our tests. Real carriers in such a crystal may hop as small polarons, which are left out.", "In reality an actinide's 5f bands are much changed by spin–orbit coupling and by correlation, which are left out, so the figures for any edge that is made of them are only a rough guide.", "The remaining notes are on the crystal's structure and ground state.", "A partly filled 5f shell has several states in r²SCAN, and a calculation can end in one that is up to 0.1 eV per atom above the lowest, with another gap and another ranking of the magnetic orders. In our tests against measurement, r²SCAN bound uranium's fluorides and chlorides too strongly, by 0.06 to 0.24 eV per atom, and most at its highest valences.", "The ground state's moments on uranium are the spins alone, without the orbital moments that spin–orbit coupling brings. The real moments on uranium, and their order, may be quite different, or they may vanish.", "r²SCAN puts the filled 5f levels of uranium too high and the empty ones too low, so the real gap may be much wider than r²SCAN's, as it was by 1.5 to 2 eV in our tests of three dioxides.", "With spin–orbit coupling a gap in r²SCAN+U+rVV10 is usually too narrow, so it needn't be nearer the real one than the gap without.", "r²SCAN+U+rVV10 can choose the wrong magnetic order, or give one to a crystal that really has none."], "caution": "Some of these results are doubtful; see the notes after them.", "values": {"electron_mass_mₑ": 18, "electron_masses_by_direction_mₑ": {"along b": 6.9, "along c": "over 50", "normal to the bc plane": "over 50"}, "electron_density_of_states_mass_mₑ": 11, "effective_density_of_conduction_states_at_300_K_per_cm3": 8.6e+20, "distance_to_the_next_conduction_band_of_its_spin_eV": 0.04, "hole_mass_mₑ": 31, "hole_masses_by_direction_mₑ": {"along c": 18, "along b": 24, "normal to the bc plane": "over 50"}, "hole_density_of_states_mass_mₑ": 11, "effective_density_of_valence_states_at_300_K_per_cm3": 8.5e+20, "distance_to_the_next_valence_band_of_its_spin_eV": 0.06}, "structure": {"cell": {"a": 5.942, "b": 7.686, "c": 6.176, "beta": 93.35}, "sites": [["Li", "2i", 0, 0.2189, 0], ["Mn", "1g", 0.5, 0, 0.5], ["U", "1h", 0.5, 0.5, 0.5], ["Cl", "2m", 0.2367, 0, 0.1799], ["Cl", "2n", 0.2225, 0.5, 0.161], ["Cl", "4o", 0.2644, 0.2468, 0.6693]], "relaxed_in": "r²SCAN+U+rVV10 (U = 1.7 eV on Mn)", "starting_structure": "a calculated one from the Alexandria database"}, "ground_state": {"method": "r²SCAN+U+rVV10", "program": "dft", "energy_above_hull_meV_per_atom": 49, "magnetic_order": "antiferromagnetic", "kind_of_order_is_decided_in_this_method": false}, "notes_on_the_results": {"notes": ["Electrons: 6.87 mₑ along b, 53 along c and 3200 normal to the bc plane, with a harmonic mean of 18.2. Their density-of-states mass, with all bands and valleys, is 10.6 mₑ. At the edge's own wavevector, the next band of its spin lies 0.13 eV higher. Among the states within 0.1 eV of the edge, that vertical distance falls to about 0.04 eV.", "Holes: 18.5 mₑ along c, 23.5 along b and 15000 normal to the bc plane, with a harmonic mean of 31.0. Their density-of-states mass, with all bands and valleys, is 10.5 mₑ. At the edge's own wavevector, the next band of its spin lies 0.14 eV lower. Among the states within 0.1 eV of the edge, that vertical distance falls to about 0.06 eV.", "HSE06 puts a band edge in another valley, so the masses may differ from these.", "The gap of these bands, 1.06 eV, is well under HSE06's, 3.11, so their edges may be other states than the real ones, or have other shapes.", "The magnetic cell is twice as large as the crystal's primitive cell. That folds the bands, so the next band can be the same one, brought from another wavevector.", "The remaining notes are on the crystal's structure and ground state.", "The magnetic order is undecided, since the lowest states are too close to rank with confidence."], "on_the_method": {"known_error": "We have no test on magnets or on bands as narrow as its electrons' and holes', whose masses depend strongly on the functional and the U, and whose real carriers often hop as small polarons."}}, "run_times": {"this_property": ["r²SCAN+U+rVV10 single point with band energies, 4 runs (24 atoms, 72 k-points, spin-polarised): from 1.7 min (bands at 320 k-points) to 4.2 min (bands at 177 k-points) on 16 vCPUs, summing to 10 min.", "BoltzTraP2, band interpolation and Boltzmann transport (24 atoms, 10 bands, 170 irreducible k-points): 5 s on 4 vCPUs (AMD EPYC).", "Together these used 2.7 vCPU-hours."]}}